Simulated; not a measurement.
{"formula": "InGaP2", "space_group": "R3m", "property": "point defect", "of": {"defect": "In vacancy"}, "method": {"name": "r²SCAN supercell at one k-point, searched from several starting structures in PBEsol, corrected for its size, and set against HSE06's band edges", "program": "VASP 6.6.1, with our DFT code for the band edges and the permittivity, and pydefect 0.10.1 for the correction", "known_error": "This sort of defect wasn't checked systematically, but donors' levels deeper than 0.1 eV were 0.4 eV from measured ones on average, and anion vacancies' 0.6 eV; formation energies were 0.5 eV off for Schottky and Frenkel pairs, nearly all in halides, and a like calculation of neutral oxygen vacancies was 0.8 eV off."}, "notes": ["Charges from +1 to −3 were calculated, in a supercell of 48 atoms whose images lie 10.6 Å apart. There, at one mean-value k-point, away from Γ, VASP relaxed 28 defect structures with PBEsol, and then, with r²SCAN, the best at each charge that the defect held. A relaxation stops, often at its first step in the second functional, once it is predicted to gain under 4 meV more in the first or 8 meV in the second, and that gain is counted. One that runs out of steps may have up to 50 meV left. The size correction (after Kumagai and Oba) uses a static permittivity of 12.2 to 12.4 by axis.", "At a charge of −1 or above, the vacancy's holes can bond the anions around it in many ways. So further starting structures brought those anions together, or moved one towards the empty site. The most promising new structures, if any, were also relaxed in r²SCAN, and count where it finds them clearly lower. A still lower one isn't ruled out."], "caution": "Some of these results are doubtful; see the notes after them.", "values": {"host_band_gap_eV": 1.49, "stable_charges": null, "transition_levels": [{"charges": "+1/-1", "above_valence_band_eV": null, "below_conduction_band_eV": null}, {"charges": "-1/-2", "above_valence_band_eV": null, "below_conduction_band_eV": null}, {"charges": "-2/-3", "above_valence_band_eV": 1.14, "below_conduction_band_eV": 0.35}], "formation_energy_with_fermi_level_at_valence_band_top_eV": {"+1": 1.43, "0": 2.57, "-1": null, "-2": 4.55, "-3": 5.69}, "formation_energy_with_fermi_level_in_mid_gap_eV": 2.18, "growth_for_these_energies": {"favours_the_defect": "most", "chemical_potentials_from_elements_at_0_K_eV": {"In": -0.76}, "in_equilibrium_with": ["the phases into which the crystal would decompose, in its place", "elemental P", "solid InP from the Materials Project"]}, "opposite_growth": {"chemical_potentials_from_elements_at_0_K_eV": {"In": 0.0}, "in_equilibrium_with": ["the phases into which the crystal would decompose, in its place", "elemental In"], "adds_to_formation_energy_eV": 0.75}, "unpaired_electrons": {"+1": 0, "-1": 0, "-2": 1, "-3": 0}}, "structure": {"cell": {"a": 4.014, "c": 19.761}, "sites": [["In", "3a", 0, 0, 0], ["Ga", "3a", 0, 0, 0.4997], ["P", "3a", 0, 0, 0.1293], ["P", "3a", 0, 0, 0.6187]], "relaxed_in": "r²SCAN", "starting_structure": "a calculated one from the Materials Project"}, "ground_state": {"method": "r²SCAN", "program": "our DFT code", "energy_above_hull_meV_per_atom": 42, "magnetic_order": "none"}, "notes_on_the_results": {"notes": ["Aligned by the mean electrostatic potential, HSE06's valence-band top lies 0.25 eV below r²SCAN's, and its conduction-band bottom 0.17 eV above r²SCAN's, whose gap is 1.07 eV with the supercell's settings. Unless it is said below, a deep level stays put while those edges move, so its depth changes by that edge's shift.", "At a charge of −3, its 4 nearest P (at first 2.50 to 2.55 Å away) move by 0.2 to 0.4 Å inwards. At a charge of −2, with one unpaired electron and 41% of the atoms' spin on one P, its 4 nearest P (at first 2.50 to 2.55 Å away) move by 0.1 to 0.5 Å inwards. At a charge of +1, one P atom nearby moves 2.5 Å, into the empty site, and then has 3 P at 2.24 to 2.31 Å.", "At a charge of −1 it or the atoms near it can rearrange, but the best such structure that was found misses being stable by 0.42 eV where it comes nearest: one P atom nearby moves 2.4 Å, into the empty site, and then has 3 P at 2.25 to 2.38 Å.", "These energies put the crystal 42 meV per atom above its competing phases of other formulas, so it is taken as level with them, which narrows the chemical potentials' range or fixes them.", "The following capture's numbers are only for information, and aren't settled, since the energy of one of its two charges isn't. At a charge of −1 the defect can capture an electron from the conduction-band bottom, which frees 0.87 eV. The atoms then rearrange, by 14.7 amu^½ Å in mass-weighted distance, and give 1.65 eV to phonons, which is more than that, so it gives off no light. An atom moves by 1.5 Å or more, so that distance is too long if a like site lies nearer. By the forces that set off that motion, the phonons' mean energy is 9 meV, and so the Huang–Rhys factor is 188. The two states' parabolas cross 0.09 eV up, which is the classical barrier to capture without light. Any error in HSE06's gap passes into these energies. This capture is at the level (−1/−2), 0.62 eV above the valence-band top and 0.87 eV below the conduction-band bottom. That isn't among the levels above, since the state at a charge of −1 misses being stable by 0.42 eV where it comes nearest. In that state, one P atom nearby moves 2.4 Å, into the empty site, and then has 3 P at 2.25 to 2.38 Å.", "The closed shell at a charge of −1 came out unstable beside a stable open one, from whose structure it wasn't started. So a lower form or spin of it may have been missed, and its energy and levels aren't settled.", "These numbers aren't settled, and are only for information. The charges that came out stable are +1, −2 and −3. With the Fermi level at the valence-band top, the formation energy came out at 3.93 eV at a charge of −1. Counted from the valence-band top, the runs put the level (+1/−2) at 1.04 eV.", "The size correction reaches 2.1 eV, so the energy at a charge of −3 is less sure. No charge more positive than +1 was calculated, though one was stable low in the gap for most such vacancies that we took further, so a level may be missing. At a charge of +1 it has in effect become P on In's site beside a vacancy of P. No barrier to that change was calculated, so a plain vacancy may persist, with other levels. Only the nearest neighbours are listed, so longer bonds may be left out.", "The remaining notes are on the crystal's structure and ground state.", "Another structure of this formula, one from Alexandria in space group I-42d, lies 30 meV per atom below the crystal.", "At its size, the gap in r²SCAN is typically 20 to 40% too narrow, by our tests, and can be under half the real one."]}, "run_times": {"this_property": ["Our DFT code, r²SCAN single point (4 atoms, 108 k-points): 6 s on 4 vCPUs (AMD EPYC).", "Our DFT code, HSE06 single point with band energies (4 atoms, 196 k-points, bands at 1 k-point): 26 s on 16 vCPUs (AMD EPYC).", "Our DFT code, r²SCAN single point with band energies (4 atoms, 196 k-points, bands at 4 k-points): 5 s on 4 vCPUs (AMD EPYC).", "Our DFT code, r²SCAN DFPT Γ-point phonons, permittivity and Born charges with their ground state (4 atoms, 256 k-points, 864-point k-mesh for the density and further k-points of its own for the field's response): 25 s on 16 vCPUs (AMD EPYC).", "pydefect, finite-size charge corrections, 31 runs: 2 to 3 s each on 4 vCPUs, summing to 81 s.", "Its runs, timed or not, include those on the perfect crystal, and any on an element, but not those behind its hull of competing phases."]}}